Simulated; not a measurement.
{"formula": "VTe", "space_group": "P4/nmm", "property": "magnetic ordering temperature, exchange couplings and magnons", "method": {"name": "r²SCAN linear response, with a classical Monte Carlo", "program": "The DFT code and UppASD 6.0.2"}, "notes": ["These values belong to the calculated collinear order, which may well not be the real one, and another order would have others.", "The spins are turned slightly, with all the electrons free to relax, and the energy is mapped on E = −Σ J e·e over pairs of unit vectors, so a positive J favours parallel spins.", "The model leaves out anisotropy, which can hold a collinear order against a small gain.", "The Curie–Weiss temperature is much rougher than an ordering temperature, and can have the wrong sign where couplings compete.", "A coupling's neighbours are the number of such pairs that an atom of its first site has, on average.", "With the same couplings, quantum spins S would have mean-field and Curie–Weiss temperatures (S + 1)/S times as large as these classical ones.", "The values leave out spin–orbit coupling.", "The remaining notes are on the crystal's structure and ground state.", "The ground state's two gaps alone don't show whether spin–orbit coupling has inverted the bands.", "r²SCAN+rVV10 can choose the wrong magnetic order, or give one to a crystal that really has none."], "caution": "Some of these results are doubtful; see the notes after them.", "structure": {"origin_choice": 2, "cell": {"a": 3.893, "c": 6.714}, "sites": [["V", "2a", 0.75, 0.25, 0], ["Te", "2c", 0.25, 0.25, 0.2773]], "relaxed_in": "r²SCAN+rVV10", "starting_structure": "a calculated one from the Alexandria database"}, "values": {"neel_temperature_K": null, "mean_field_temperature_K": null, "curie_weiss_temperature_K": -916, "model_keeps_the_order": false, "magnon_bandwidth_meV": null, "mean_spins_with_what_they_induce_μB": {"V": 1.81}, "chief_couplings": [{"pair": "V–V", "distance_Å": 2.75, "neighbours": 2, "spins": "opposed", "J_meV": -86.7}, {"pair": "V–V", "distance_Å": 2.75, "neighbours": 2, "spins": "parallel", "J_meV": 39.2}, {"pair": "V–V", "distance_Å": 3.89, "neighbours": 4, "spins": "opposed", "J_meV": -17.5}, {"pair": "V–V", "distance_Å": 5.51, "neighbours": 2, "spins": "parallel", "J_meV": -12.1}, {"pair": "V–V", "distance_Å": 5.51, "neighbours": 2, "spins": "parallel", "J_meV": 3.1}, {"pair": "V–V", "distance_Å": 6.16, "neighbours": 8, "spins": "half opposed", "J_meV": -5.1}, {"pair": "V–V", "distance_Å": 7.76, "neighbours": 8, "spins": "parallel", "J_meV": -0.15}]}, "measured": ["Measured on VTe (phase not stated): Curie-Weiss temperature 0 K."], "ground_state": {"method": "r²SCAN+rVV10", "program": "dft", "energy_above_hull_meV_per_atom": 307, "magnetic_order": "antiferromagnetic"}, "notes_on_the_results": {"notes": ["In this calculation it is an insulator, with a gap of 0.23 eV. That is judged on a k-mesh, between whose points so narrow a gap may close.", "All of one atom's couplings add up to: V +311 meV. In such a sum each counts as positive where it favours this order. The model fades them out between 7 and 14 Å, and each sum is of the faded ones, though the chief couplings are given whole. Pairs that the crystal's symmetry relates have different couplings in this order, which no Heisenberg model on a rigid lattice would give. One cause may be that the order strains the cell, so that the pairs' lengths differ from those listed by up to 0.04 Å. The couplings are therefore averaged for all but the magnons, and then add up to: V +50.9 meV. In the model, parallel spins lie 144 meV per spin above this order, with the structure held.", "Cooled in UppASD, the model ends in another collinear order, 0.42 meV per spin below this order. That gain is 1.6% of the cooled state's energy. In that state the V–V pairs at 2.75 Å that are opposed in this order have a mean cosine of +1.00, and the V–V pairs at 2.75 Å that are parallel in this order have a mean cosine of −1.00.", "In a classical Monte Carlo (UppASD) the cooled state orders at 69 K, against 200 K in mean field. Since that state isn't the collinear order that was calculated, neither of its temperatures is given as a value. Couplings from small turns may not hold so far from the calculated order, so they suggest only that turning some spins would lower it. In one direction its order has next to no stiffness, since its layers or chains are hardly coupled or since couplings cancel, and a lone layer or chain of such spins never quite orders. So the Monte Carlo's figure is only an estimate: the temperature at which the order spreads across the finite sample that was simulated, or across one of its layers. Whether and where the real crystal orders would depend on its anisotropy and on quantum fluctuations, which are left out.", "The response is on a k-mesh of 147 points, with a smearing of 0.05 eV.", "The remaining notes are on the crystal's structure and ground state.", "The crystal's relaxation began in space group Pmmn with 4 atoms in the primitive cell, and ended within 0.03 Å of the higher symmetry of space group P4/nmm.", "The crystal lies 307 meV per atom above another structure of this formula, in space group P6_3/mmc.", "In its magnetic order, a distortion strains the crystal by up to 0.7%, which is averaged out in the structure that is given.", "Calculated moments can open a gap as narrow as this crystal's in one that is really a metal, as r²SCAN's do in TaSe₂, though a real gap may also be wider."]}, "run_times": {"this_property": ["r²SCAN single point (8 atoms, 75 k-points, spin-polarised, light settings): 10 s on 4 vCPUs (AMD EPYC).", "r²SCAN single point with exchange couplings (8 atoms, 147 k-points, spin-polarised): 4.3 min on 16 vCPUs (Intel Xeon).", "UppASD, classical Heisenberg Monte Carlo temperature scan with the model's ground state and spin waves (4 spins and 464 couplings per cell, supercells of some thousands of spins): 5.6 min on 2 vCPUs (AMD EPYC).", "Together these used 81 vCPU-minutes."]}}